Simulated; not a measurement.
{"formula": "K2NiRh2O6", "space_group": "C2/m", "property": "relaxed structure and formation energy", "method": {"name": "r²SCAN+U (U = 2.4 eV on Ni)", "program": "dft", "known_error": "On oxides and halides with a U in our tests, it missed measured formation enthalpies by 0.03 eV per atom and volumes by 1% on average. Its competing phases and elements may have used any of our builds. Put on one zero, their energies agreed within 0.13 meV per atom in nine of ten, but about one magnetic run in fifty ended in another state."}, "notes": ["A learned potential took the relaxation's first steps, and DFT finished it. No distortion of lower symmetry was looked for, except any that an order of spins or orbitals brings, so the crystal may be unstable against one.", "The hull is built from a list of measured and predicted phases of these elements, in the same method. Most of those were relaxed by a learned potential and then loosely by DFT, which in a few left the potential's cell as it was.", "The energies of the metals with a U, and of O₂, F₂ and Cl₂, each have a shift that is fitted to measured formation enthalpies.", "A label such as O1 counts that element's sites, in the structure's order.", "The formation energy is relative to bcc K, Ni's fitted energy, fcc Rh and O₂'s fitted energy.", "Our list of phases has no other structure of this formula, so none was compared.", "The calculation leaves out spin–orbit coupling, which is strong on Rh, and can change or remove the moments, and with them the order and any gap.", "r²SCAN+U can choose the wrong magnetic order, or give one to a crystal that really has none."], "caution": "Some of these results are doubtful; see the notes after them.", "structure": {"cell": {"a": 5.27, "b": 9.236, "c": 6.239, "beta": 105.89}, "sites": [["K", "4g", 0, 0.1642, 0], ["Ni", "2c", 0, 0, 0.5], ["Rh", "4h", 0, 0.335, 0.5], ["O", "4i", 0.29, 0, 0.3301], ["O", "8j", 0.2236, 0.168, 0.6655]], "relaxed_in": "r²SCAN+U (U = 2.4 eV on Ni)", "before_relaxation": {"source": "a guess, made by putting other elements into another crystal's structure, and relaxing or resizing it with learned potentials", "space_group": "C2/m", "cell": {"a": 5.236, "b": 9.109, "c": 6.224, "beta": 105.82}, "sites": [["K", "4g", 0, 0.1679, 0], ["Ni", "2c", 0, 0, 0.5], ["Rh", "4h", 0, 0.3339, 0.5], ["O", "4i", 0.2675, 0, 0.3347], ["O", "8j", 0.2152, 0.1618, 0.6643]]}}, "values": {"formation_energy_eV_per_atom": -1.292, "energy_above_hull_meV_per_atom": 14, "band_gap_eV": 0.16, "gap_is_direct": false, "least_direct_gap_eV": 0.2, "density_g_per_cm3": 4.99, "volume_Å3_per_atom": 13.28, "magnetic_order": "ferrimagnetic", "kind_of_order_is_decided_in_this_method": true, "net_moment_μB_per_formula_unit": 0.0, "dimensions_of_bonding": 3, "is_polar": false, "nearest_neighbours_Å": {"Rh–O": 2.0, "Ni–O": 2.05, "K–O": 2.66}, "neighbours": {"K": "6 O (2 at 2.66, 2 at 2.67 and 2 at 2.69 Å)", "Ni": "6 O (4 at 2.05 and 2 at 2.08 Å) [NiO₆ octahedron, angles 82 to 98°]", "Rh": "6 O (2 at 2.00, 2 at 2.01 and 2 at 2.04 Å) [RhO₆ octahedron, angles 81 to 99°]", "O1": "2 Rh at 2.01 Å, 1 Ni at 2.08 Å and 2 K at 2.67 Å", "O2": "2 Rh at 2.00 and 2.04 Å, 1 Ni at 2.05 Å and 2 K at 2.66 and 2.69 Å"}, "shortest_distances_of_other_pairs_Å": {"K–K": 3.03, "Ni–Rh": 3.04, "Rh–Rh": 3.05, "K–Ni": 3.47, "K–Rh": 3.49}, "lowest_mixture_of_other_formulas": [{"formula": "K3Rh2O6", "space_group": "R-3", "share_of_atoms": 0.4, "formation_energy_eV_per_atom": -1.343, "structure_is_by_analogy": true}, {"formula": "K2Rh3O7", "space_group": "Pnma", "share_of_atoms": 0.218, "formation_energy_eV_per_atom": -1.282, "structure_is_by_analogy": true}, {"formula": "K2Rh3O6", "space_group": "C2/m", "share_of_atoms": 0.2, "formation_energy_eV_per_atom": -1.319, "structure_is_from": "Alexandria"}, {"formula": "NiO", "space_group": "Fm-3m", "share_of_atoms": 0.182, "formation_energy_eV_per_atom": -1.234, "structure_is_from": "the Materials Project"}], "energy_above_that_mixture_meV_per_atom": 14}, "notes_on_the_results": {"notes": ["Through its 6 O, Ni shares edges with 6 Rh. Through its 6 O, Rh shares edges with 3 Ni and 3 Rh. That count leaves out K.", "A distortion to a lower symmetry strains the crystal by up to 1.1% and shifts atoms by up to 0.06 Å, which is averaged out in the structure that is given. Before that averaging, Ni has 6 O (2 at 2.00, 2 at 2.08 and 2 at 2.10 Å); Rh has 6 O (2 at 1.97, 2 at 2.04 and 2 at 2.05 Å).", "Occupations of the d shells' natural orbitals, out of 1 for each spin, with U = 2.4 eV on Ni: Ni, majority 1.00 × 3, 0.99, 0.92 and minority 1.00 × 3, 0.19, 0.16.", "The electrons with a U may settle in several states, and this is the lowest that a search found in this cell.", "The band gap is indirect, from a point near k = (0.11, 0.36, 0.35) to Γ. Both edges of the gap belong to the spin of the positive moments. The least direct gap within one spin lies at a point near k = (0.1, 0.37, 0.23). Here k is in the reciprocal axes of the conventional cell.", "The crystal has moments on Rh, which has no U, and in our tests on such compounds so narrow a gap in r²SCAN+U was typically a seventh of HSE06's."]}, "run_times": {"relaxation_and_ground_state": ["The learned potential PET-OMat, first guess at the structure, which DFT may not use (11 atoms): 9 s on 4 vCPUs (AMD EPYC).", "r²SCAN+U single point, 7 runs: from 11 s (22 atoms, 18 k-points, spin-polarised, light settings) to 31 s (11 atoms, 75 k-points, spin-polarised) on 4 vCPUs, summing to 2.2 min.", "r²SCAN+U single point, 25 runs (spin-polarised): from 4 s (11 atoms, 200 k-points, light settings) to 2.0 min (22 atoms, 140 k-points) on 16 vCPUs, summing to 11 min.", "r²SCAN+U search for the lowest filling of the orbitals, 3 runs (spin-polarised, light settings): from 33 s (11 atoms, 3×3×3 k-mesh) to 1.9 min (11 atoms, 18 k-points) on 4 vCPUs (Intel Xeon), summing to 3.0 min.", "r²SCAN+U relaxation, 7 runs: from 10 s (11 atoms, 240 k-points, 6 steps) to 62 s (11 atoms, 240 k-points, spin-polarised, 15 steps) on 16 vCPUs, summing to 4.8 min.", "r²SCAN+U single point (11 atoms, 200 k-points, spin-polarised, light settings): 25 s on 16 vCPUs (AMD EPYC).", "r²SCAN+U single point with band energies, 3 runs (11 atoms, 280 k-points, spin-polarised): from 9 s (bands at 15 k-points) to 84 s (bands at 407 k-points) on 16 vCPUs, summing to 1.9 min.", "Together these used 5.2 vCPU-hours."]}}